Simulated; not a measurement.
{"formula": "MgFeTiO4", "space_group": "P4_1", "property": "Bader charges", "method": {"name": "r²SCAN+U (U = 2.5 eV on Fe and 1.4 eV on Ti), with Bader's analysis of the density", "program": "our DFT code", "known_error": "In our tests on over 100 crystals, our DFT code's and VASP's mean charges of an element differed by 0.01 e in the median, and by about 0.3 e at most, in perchlorates, where our DFT code's match a calculation with all the electrons."}, "notes": ["Sites are numbered by element in the order of the structure's list, and are given only where an element's atoms differ by 0.05 e or more.", "A Bader charge is not an oxidation state: in a salt it's usually smaller, and in an alloy it also counts how the atoms share the space.", "Our own script averages the atoms' charges, and gives any maximum of the density on a bond between two like atoms of a non-metal or metalloid to those atoms.", "The remaining notes are on the crystal's structure and ground state.", "In our tests on oxides, the gap in r²SCAN with a U missed measured ones by 0.5 eV on average, and was about as often too wide as too narrow.", "r²SCAN+U can choose the wrong magnetic order, or give one to a crystal that really has none.", "With a U, an order of the d orbitals can distort a crystal far more than it really does."], "caution": "The crystal's structure or ground state is in some doubt; see the notes after the results.", "structure": {"cell": {"a": 5.973, "c": 8.502}, "sites": [["Mg", "4a", 0.0002, 0.2517, 0], ["Fe", "4a", 0.2534, 0.5004, 0.7482], ["Ti", "4a", 0.2429, 0.7524, 0.1243], ["O", "4a", 0.0004, 0.2419, 0.2458], ["O", "4a", 0.009, 0.2505, 0.7529], ["O", "4a", 0.2404, 0.4952, 0.4958], ["O", "4a", 0.2507, 0.4955, 0.0035]], "relaxed_in": "r²SCAN+U (U = 2.5 eV on Fe and 1.4 eV on Ti)", "starting_structure": "a calculated one from the Open Quantum Materials Database"}, "values": {"mean_charges_e": {"Mg": 1.76, "Fe": 1.48, "Ti": 2.28, "O": -1.38}, "charges_of_unlike_sites_e": {"O1": -1.4, "O2": -1.42, "O3": -1.35, "O4": -1.36}, "mean_basin_volumes_Å3": {"Mg": 4.5, "Fe": 9.1, "Ti": 8.2, "O": 13.5}}, "ground_state": {"method": "r²SCAN+U", "program": "our DFT code", "energy_above_hull_meV_per_atom": 14, "magnetic_order": "ferromagnetic", "kind_of_order_is_decided_in_this_method": false}, "notes_on_the_results": {"notes": ["The remaining notes are on the crystal's structure and ground state.", "The crystal's structure is within 0.1 Å of space group P4_122.", "The crystal's relaxation began in space group P4_122 with 28 atoms in the primitive cell, and didn't keep that symmetry.", "The lowest calculated mixture of competing phases rests on the fitted energy of Fe, with which that metal's compounds are usually off by 0.1 eV for each of its atoms, and seldom by over 0.3. Alloys and other metal-rich compounds of Fe are left out in r²SCAN+U, and one of them might lower the mixture.", "The magnetic order is undecided, since the lowest states are too close to rank with confidence.", "The gap depends on the order: in r²SCAN+U and on the same k-points, another state, with opposed spins and no net moment, has a gap that is 0.21 eV wider."]}, "run_times": {"this_property": ["Our DFT code, r²SCAN+U single point with Bader charges (28 atoms, 192 k-points, spin-polarised): 2.8 min on 16 vCPUs (Intel Xeon)."]}}